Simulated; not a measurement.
{"series": "Core levels after adsorption of TiCl4 on α-Al₂O₃(0001)", "what_changes": "how the surface is ended", "about": "These values are gathered from the members' own records, and the series may have further members that aren't given here. A pair of members is compared in the methods that have both. The methods disagree on it if two put it in opposite orders, each by more than any stated margin, and it's otherwise too close to tell if one is within that margin. Signs are counted likewise. A percentage is null where the mean size is within the margin. Agreement between methods doesn't show that they're right.", "quantities": [{"quantity": "Ti 2p3/2 binding energy from the clean face's vacuum level, in eV", "methods_and_checks": ["Plane-wave PAW DFT in VASP 6.6.1, as the difference of total energies with and without a core hole, corrected on a surface for the hole's periodic images. Each functional takes the same structure, which r²SCAN+rVV10 in our DFT code relaxed, mostly from a learned potential's proposal. Each element's binding energies are tied to one measured line, so the functionals' agreement on their size shows little, and it's their changes between members that test them. The runs have a frozen core, and on our test molecules r²SCAN's 2p shifts of Al, Si, P and S were on average 6 to 7% larger than all-electron PySCF's, by up to 0.6 eV, and some metals' were off by as large a share or more. A small shift whose initial- and final-state parts nearly cancel can be off by a larger one. A member with unlike atoms of an element gives the sort that its note names. Unless the quantity names an element, that atom can be of another element from one member to the next, as the one that binds comes first. Outside metals each face has its own zero, its vacuum level, so a change of binding energy between faces includes that of their potentials, and spectra wouldn't show it as it stands. Members can differ in their site and coverage, and their own records have the known errors."], "members": [{"member": "bare α-Al₂O₃(0001)", "note": "2p3/2 of Ti in TiCl4, bonded to 4 Cl, and to 3 O of the surface; its own record has a doubt; its sort is unchecked against measurements. Its energy was slow to settle, probably as electrons drifted into a level that the hole pulls down, so every functional's value may include some or all of that transfer. Its values, but for PBEsol's, are from a second start, which stops sooner, with less transfer of electrons, and where a transfer is real the first may be the better.", "HSE06": 463.72, "PBEsol": 462.98}, {"member": "hydroxylated α-Al₂O₃(0001), with 15.3 bridging OH per nm²", "note": "2p3/2 of Ti in TiCl4, bonded to 4 Cl, and to 3 O of the surface; its own record has a doubt; its sort is unchecked against measurements. Its energy was slow to settle, probably as electrons drifted into a level that the hole pulls down, so every functional's value may include some or all of that transfer. Its values, but for PBEsol's, are from a second start, which stops sooner, with less transfer of electrons, and where a transfer is real the first may be the better.", "r²SCAN": 462.08, "HSE06": 462.19, "PBEsol": 461.62}]}, {"quantity": "shift from free TiCl4's Ti bonded to 4 Cl, in eV", "methods_and_checks": ["Plane-wave PAW DFT in VASP 6.6.1, as the difference of total energies with and without a core hole, corrected on a surface for the hole's periodic images. Each functional takes the same structure, which r²SCAN+rVV10 in our DFT code relaxed, mostly from a learned potential's proposal. Each element's binding energies are tied to one measured line, so the functionals' agreement on their size shows little, and it's their changes between members that test them. The runs have a frozen core, and on our test molecules r²SCAN's 2p shifts of Al, Si, P and S were on average 6 to 7% larger than all-electron PySCF's, by up to 0.6 eV, and some metals' were off by as large a share or more. A small shift whose initial- and final-state parts nearly cancel can be off by a larger one. A member with unlike atoms of an element gives the sort that its note names. Unless the quantity names an element, that atom can be of another element from one member to the next, as the one that binds comes first. Outside metals each face has its own zero, its vacuum level, so a change of binding energy between faces includes that of their potentials, and spectra wouldn't show it as it stands. Members can differ in their site and coverage, and their own records have the known errors."], "members": [{"member": "bare α-Al₂O₃(0001)", "note": "2p3/2 of Ti in TiCl4, bonded to 4 Cl, and to 3 O of the surface; counted from free TiCl4's Ti bonded to 4 Cl; its own record has a doubt; its sort is unchecked against measurements. Its energy was slow to settle, probably as electrons drifted into a level that the hole pulls down, so every functional's value may include some or all of that transfer. Its values, but for PBEsol's, are from a second start, which stops sooner, with less transfer of electrons, and where a transfer is real the first may be the better.", "HSE06": -1.23, "PBEsol": -1.57}, {"member": "hydroxylated α-Al₂O₃(0001), with 15.3 bridging OH per nm²", "note": "2p3/2 of Ti in TiCl4, bonded to 4 Cl, and to 3 O of the surface; counted from free TiCl4's Ti bonded to 4 Cl; its own record has a doubt; its sort is unchecked against measurements. Its energy was slow to settle, probably as electrons drifted into a level that the hole pulls down, so every functional's value may include some or all of that transfer. Its values, but for PBEsol's, are from a second start, which stops sooner, with less transfer of electrons, and where a transfer is real the first may be the better.", "r²SCAN": -2.88, "HSE06": -2.77, "PBEsol": -2.93}]}, {"quantity": "Cl 2p3/2 binding energy from the clean face's vacuum level, in eV", "methods_and_checks": ["Plane-wave PAW DFT in VASP 6.6.1, as the difference of total energies with and without a core hole, corrected on a surface for the hole's periodic images. Each functional takes the same structure, which r²SCAN+rVV10 in our DFT code relaxed, mostly from a learned potential's proposal. Each element's binding energies are tied to one measured line, so the functionals' agreement on their size shows little, and it's their changes between members that test them. The runs have a frozen core, and on our test molecules r²SCAN's 2p shifts of Al, Si, P and S were on average 6 to 7% larger than all-electron PySCF's, by up to 0.6 eV, and some metals' were off by as large a share or more. A small shift whose initial- and final-state parts nearly cancel can be off by a larger one. A member with unlike atoms of an element gives the sort that its note names. Unless the quantity names an element, that atom can be of another element from one member to the next, as the one that binds comes first. Outside metals each face has its own zero, its vacuum level, so a change of binding energy between faces includes that of their potentials, and spectra wouldn't show it as it stands. Members can differ in their site and coverage, and their own records have the known errors."], "members": [{"member": "bare α-Al₂O₃(0001)", "note": "2p3/2 of Cl in TiCl4, bonded to Ti, and to Al of the surface; the mean of 2 at 204.17 and 1 at 204.83 in r²SCAN; its own record has a doubt; its sort is unchecked against measurements", "r²SCAN": 204.39, "HSE06": 204.43, "PBEsol": 204.41}, {"member": "hydroxylated α-Al₂O₃(0001), with 15.3 bridging OH per nm²", "note": "2p3/2 of Cl in TiCl4, bonded to Ti; its own record has a doubt; its sort is unchecked against measurements", "r²SCAN": 201.86, "HSE06": 201.87, "PBEsol": 201.93}], "agreement": {"margin": 0.1, "all methods": {"on_each_member's_sign": {"agree": 2, "disagree": 0}, "on_each_pair's_order": {"agree": 1, "disagree": 0}}, "HSE06 against r²SCAN": {"on_each_member's_sign": {"agree": 2, "disagree": 0}, "on_each_pair's_order": {"agree": 1, "disagree": 0}, "mean_difference": 0.025, "mean_absolute_difference_as_percent_of_the_mean_size": 0.0, "mean_absolute_difference_in_changes_between_members_as_percent_of_their_mean_size": 1.2}, "PBEsol against r²SCAN": {"on_each_member's_sign": {"agree": 2, "disagree": 0}, "on_each_pair's_order": {"agree": 1, "disagree": 0}, "mean_difference": 0.045, "mean_absolute_difference_as_percent_of_the_mean_size": 0.0, "mean_absolute_difference_in_changes_between_members_as_percent_of_their_mean_size": 2.0}}}, {"quantity": "shift from free TiCl4's Cl bonded to Ti, in eV", "methods_and_checks": ["Plane-wave PAW DFT in VASP 6.6.1, as the difference of total energies with and without a core hole, corrected on a surface for the hole's periodic images. Each functional takes the same structure, which r²SCAN+rVV10 in our DFT code relaxed, mostly from a learned potential's proposal. Each element's binding energies are tied to one measured line, so the functionals' agreement on their size shows little, and it's their changes between members that test them. The runs have a frozen core, and on our test molecules r²SCAN's 2p shifts of Al, Si, P and S were on average 6 to 7% larger than all-electron PySCF's, by up to 0.6 eV, and some metals' were off by as large a share or more. A small shift whose initial- and final-state parts nearly cancel can be off by a larger one. A member with unlike atoms of an element gives the sort that its note names. Unless the quantity names an element, that atom can be of another element from one member to the next, as the one that binds comes first. Outside metals each face has its own zero, its vacuum level, so a change of binding energy between faces includes that of their potentials, and spectra wouldn't show it as it stands. Members can differ in their site and coverage, and their own records have the known errors."], "members": [{"member": "bare α-Al₂O₃(0001)", "note": "2p3/2 of Cl in TiCl4, bonded to Ti, and to Al of the surface; the mean of 2 at -1.86 and 1 at -1.20 in r²SCAN; counted from free TiCl4's Cl bonded to Ti; its own record has a doubt; its sort is unchecked against measurements", "r²SCAN": -1.64, "HSE06": -1.63, "PBEsol": -1.62}, {"member": "hydroxylated α-Al₂O₃(0001), with 15.3 bridging OH per nm²", "note": "2p3/2 of Cl in TiCl4, bonded to Ti; counted from free TiCl4's Cl bonded to Ti; its own record has a doubt; its sort is unchecked against measurements", "r²SCAN": -4.17, "HSE06": -4.19, "PBEsol": -4.1}], "agreement": {"margin": 0.1, "all methods": {"on_each_member's_sign": {"agree": 2, "disagree": 0}, "on_each_pair's_order": {"agree": 1, "disagree": 0}}, "HSE06 against r²SCAN": {"on_each_member's_sign": {"agree": 2, "disagree": 0}, "on_each_pair's_order": {"agree": 1, "disagree": 0}, "mean_difference": -0.005, "mean_absolute_difference_as_percent_of_the_mean_size": 0.5, "mean_absolute_difference_in_changes_between_members_as_percent_of_their_mean_size": 1.2}, "PBEsol against r²SCAN": {"on_each_member's_sign": {"agree": 2, "disagree": 0}, "on_each_pair's_order": {"agree": 1, "disagree": 0}, "mean_difference": 0.045, "mean_absolute_difference_as_percent_of_the_mean_size": 1.5, "mean_absolute_difference_in_changes_between_members_as_percent_of_their_mean_size": 2.0}}}, {"quantity": "shift from the substrate's own line, of a surface atom that the species has changed, in eV", "methods_and_checks": ["Plane-wave PAW DFT in VASP 6.6.1, as the difference of total energies with and without a core hole, corrected on a surface for the hole's periodic images. Each functional takes the same structure, which r²SCAN+rVV10 in our DFT code relaxed, mostly from a learned potential's proposal. Each element's binding energies are tied to one measured line, so the functionals' agreement on their size shows little, and it's their changes between members that test them. The runs have a frozen core, and on our test molecules r²SCAN's 2p shifts of Al, Si, P and S were on average 6 to 7% larger than all-electron PySCF's, by up to 0.6 eV, and some metals' were off by as large a share or more. A small shift whose initial- and final-state parts nearly cancel can be off by a larger one. A member with unlike atoms of an element gives the sort that its note names. Unless the quantity names an element, that atom can be of another element from one member to the next, as the one that binds comes first. Outside metals each face has its own zero, its vacuum level, so a change of binding energy between faces includes that of their potentials, and spectra wouldn't show it as it stands. Members can differ in their site and coverage, and their own records have the known errors."], "members": [{"member": "bare α-Al₂O₃(0001)", "note": "1s of surface O bonded to 3 Al, and to Ti of the species; the mean of 1 at 0.71 and 2 at 1.06 in r²SCAN; its own record has a doubt; its sort is unchecked against measurements", "r²SCAN": 0.94, "HSE06": 1.03, "PBEsol": 0.89}, {"member": "hydroxylated α-Al₂O₃(0001), with 15.3 bridging OH per nm²", "note": "1s of surface O bonded to H and 2 Al, and to Ti of the species; its own record has a doubt; its sort is unchecked against measurements", "r²SCAN": 1.71, "HSE06": 1.77, "PBEsol": 1.58}], "agreement": {"margin": 0.1, "all methods": {"on_each_member's_sign": {"agree": 2, "disagree": 0}, "on_each_pair's_order": {"agree": 1, "disagree": 0}}, "HSE06 against r²SCAN": {"on_each_member's_sign": {"agree": 2, "disagree": 0}, "on_each_pair's_order": {"agree": 1, "disagree": 0}, "mean_difference": 0.075, "mean_absolute_difference_as_percent_of_the_mean_size": 5.7, "mean_absolute_difference_in_changes_between_members_as_percent_of_their_mean_size": 3.9}, "PBEsol against r²SCAN": {"on_each_member's_sign": {"agree": 2, "disagree": 0}, "on_each_pair's_order": {"agree": 1, "disagree": 0}, "mean_difference": -0.09, "mean_absolute_difference_as_percent_of_the_mean_size": 6.8, "mean_absolute_difference_in_changes_between_members_as_percent_of_their_mean_size": 10.4}}}]}